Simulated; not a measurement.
{"formula": "LuBiO3", "space_group": "R-3", "property": "dielectric response", "method": {"name": "r²SCAN perturbation theory, at 0 K", "program": "dft", "known_error": "In our tests of r²SCAN on salts of Pb or Bi, without spin–orbit coupling, the static permittivity was typically 17% from the measured one and up to 68% (12 crystals), and no electronic permittivity under 10 was compared with a measurement."}, "notes": ["The indices and the reflectance, at normal incidence, hold well below the gap and above the vibrations, and the polarisability is by Clausius and Mossotti's relation. A single permittivity is a mean over directions, and the single index and the reflectance follow from the mean electronic permittivity. The principal indices are listed lowest first, and the birefringence is their spread.", "Tensors have x along a and y in the plane of a and b, and a Born tensor is that of the atom at its site's listed position, with a row for each direction of the field.", "The listed frequencies are harmonic, at Γ and transverse, with each degenerate set given once. Stability away from Γ wasn't calculated.", "The remaining notes are on the crystal's structure and ground state.", "With spin–orbit coupling a gap in r²SCAN is usually too narrow, so it needn't be nearer the real one than the gap without."], "caution": "Some of these results are doubtful; see the notes after them.", "structure": {"cell": {"a": 5.924, "c": 14.685}, "sites": [["Lu", "6c", 0, 0, 0.1412], ["Bi", "6c", 0, 0, 0.359], ["O", "18f", 0.0459, 0.2942, 0.7478]], "relaxed_in": "r²SCAN", "starting_structure": "a calculated one from the Materials Project"}, "values": {"static_permittivity": 28.1, "electronic_permittivity": 5.06, "ionic_permittivity": 23.0, "refractive_index": 2.25, "principal_refractive_indices": [2.21, 2.27, 2.27], "birefringence": 0.06, "reflectance_below_the_gap": 0.148, "electronic_polarisability_Å3_per_formula_unit": 10.2, "static_permittivity_tensor": [[33.0, 0, 0], [0, 33.0, 0], [0, 0, 18.3]], "electronic_permittivity_tensor": [[5.15, 0, 0], [0, 5.15, 0], [0, 0, 4.88]], "born_charges_e": [{"site": "Lu", "mean": 3.85, "tensor": [[3.7, -0.26, 0], [0.26, 3.7, 0], [0, 0, 4.15]]}, {"site": "Bi", "mean": 4.32, "tensor": [[4.74, 0.08, 0], [-0.08, 4.74, 0], [0, 0, 3.48]]}, {"site": "O", "mean": -2.72, "tensor": [[-2.62, 0.38, -0.32], [0.26, -3.01, -0.84], [-0.59, -0.62, -2.54]]}], "infrared_active_frequencies_cm-1": [98, 186, 240, 260, 322, 325, 433, 572], "permittivity_that_each_adds": [8.16, 0.05, 9.46, 4.09, 0.26, 0.14, 0.77, 0.08], "other_optical_frequencies_cm-1": [101, 111, 140, 169, 210, 268, 346, 435, 458, 564], "highest_polar_longitudinal_frequency_cm-1": 608}, "ground_state": {"method": "r²SCAN", "program": "dft", "energy_above_hull_meV_per_atom": 69, "magnetic_order": "none"}, "notes_on_the_results": {"notes": ["The k-mesh may be coarse for the vibrations. It wasn't refined further, since a small error in their forces would change the static permittivity by under 4%.", "Of the 23.0 that the ions add to the mean permittivity, 9.46 comes from the vibration at 240 cm⁻¹ (kinetic energy 82% O and 17% Lu), 8.16 from that at 98 cm⁻¹ (51% Bi and 41% Lu) and 4.09 from that at 260 cm⁻¹ (92% O). The polar vibrations' mean frequency, weighted by what each adds and taken over inverse squares, is 146 cm⁻¹.", "The lowest optical vibration's kinetic energy is 51% Bi and 41% Lu, and the highest one's 100% O.", "The structure's symmetry forbids piezoelectricity.", "The remaining notes are on the crystal's structure and ground state.", "Another structure of this formula, one built by analogy in space group C2/c, lies 38 meV per atom below the crystal.", "Without spin–orbit coupling, a wide gap in r²SCAN of an oxide of Bi is typically within about 10% of the measured edge of absorption."]}, "run_times": {"this_property": ["r²SCAN DFPT Γ-point phonons, permittivity and Born charges with their ground state (10 atoms, 4×4×4 k-mesh, further k-points of its own for the field's response): 21 s on 16 vCPUs (Intel Xeon)."]}}